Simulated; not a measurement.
{"series": "Ions by the loss of H from SiHBrₙI, in the gas", "what_changes": "the number of Br ligands, n", "about": "These values are gathered from the members' own records, and the series may have further members that aren't given here. A pair of members is compared in the methods that have both. The methods disagree on it if two put it in opposite orders, each by more than any stated margin, and it's otherwise too close to tell if one is within that margin. Signs are counted likewise. A percentage is null where the mean size is within the margin. Agreement between methods doesn't show that they're right.", "quantities": [{"quantity": "the threshold at 0 K of dissociative attachment, with the electron on what is lost, in eV", "methods_and_checks": ["A threshold is the least energy that an electron has to bring for the parts at rest, with no barrier or resonance calculated, and a negative one means that the step gives out energy. Single points in PySCF, in a triple-zeta basis with diffuse functions (quadruple zeta for CCSD(T)), on ωB97X-D3(BJ) structures, with a shared spin–orbit shift and, unless the value is vertical, zero-point energy. A member may never have been made. Each ion has the lowest form that any start reached. Other isomers weren't searched for, and may lie lower. Thresholds of attachment aren't checked against measurements."], "members": [{"member": "e⁻ + SiHI → SiI + H⁻", "ωB97M-V": 2.33, "PBE0-D3(BJ)": 2.31, "r²SCAN-D4": 2.23, "B2GP-PLYP-D3(BJ)": 2.44, "CCSD(T)": 2.32}, {"member": "e⁻ + SiHBrI → SiBrI + H⁻", "ωB97M-V": 1.19, "PBE0-D3(BJ)": 1.54, "r²SCAN-D4": 1.57, "B2GP-PLYP-D3(BJ)": 1.54, "CCSD(T)": 1.34}, {"member": "e⁻ + SiHBr2I → SiBr2I + H⁻", "ωB97M-V": 2.92, "PBE0-D3(BJ)": 2.86, "r²SCAN-D4": 2.76, "B2GP-PLYP-D3(BJ)": 3.04, "CCSD(T)": 2.97}], "agreement": {"margin": 0.05, "all methods": {"on_each_member's_sign": {"agree": 3, "disagree": 0}, "on_each_pair's_order": {"agree": 3, "disagree": 0}}, "PBE0-D3(BJ) against ωB97M-V": {"on_each_member's_sign": {"agree": 3, "disagree": 0}, "on_each_pair's_order": {"agree": 3, "disagree": 0}, "mean_difference": 0.09, "mean_absolute_difference_as_percent_of_the_mean_size": 6.7, "mean_absolute_difference_in_changes_between_members_as_percent_of_their_mean_size": 23.7}, "r²SCAN-D4 against ωB97M-V": {"on_each_member's_sign": {"agree": 3, "disagree": 0}, "on_each_pair's_order": {"agree": 3, "disagree": 0}, "mean_difference": 0.04, "mean_absolute_difference_as_percent_of_the_mean_size": 9.9, "mean_absolute_difference_in_changes_between_members_as_percent_of_their_mean_size": 31.2}, "B2GP-PLYP-D3(BJ) against ωB97M-V": {"on_each_member's_sign": {"agree": 3, "disagree": 0}, "on_each_pair's_order": {"agree": 3, "disagree": 0}, "mean_difference": 0.193, "mean_absolute_difference_as_percent_of_the_mean_size": 9.0, "mean_absolute_difference_in_changes_between_members_as_percent_of_their_mean_size": 13.9}, "CCSD(T) against ωB97M-V": {"on_each_member's_sign": {"agree": 3, "disagree": 0}, "on_each_pair's_order": {"agree": 3, "disagree": 0}, "mean_difference": 0.0633, "mean_absolute_difference_as_percent_of_the_mean_size": 3.3, "mean_absolute_difference_in_changes_between_members_as_percent_of_their_mean_size": 9.2}}}, {"quantity": "the threshold at 0 K of dissociative ionisation, in eV", "methods_and_checks": ["A threshold is the least energy that an electron has to bring for the parts at rest, with no barrier or resonance calculated, and a negative one means that the step gives out energy. Single points in PySCF, in a triple-zeta basis with diffuse functions (quadruple zeta for CCSD(T)), on ωB97X-D3(BJ) structures, with a shared spin–orbit shift and, unless the value is vertical, zero-point energy. A member may never have been made. Each ion has the lowest form that any start reached. Other isomers weren't searched for, and may lie lower. The check that follows covers only the members that are marked as within it. On 16 measured thresholds of dissociative ionisation (of halomethanes, three hydrides and three carbonyls), ωB97M-V is off by a mean of 0.25 eV (2.1%), which passes the limit of 3% that was set beforehand, as do its trends."], "members": [{"member": "e⁻ + SiHI → SiI⁺ + H + 2 e⁻", "ωB97M-V": 10.18, "PBE0-D3(BJ)": 10.22, "r²SCAN-D4": 10.26, "B2GP-PLYP-D3(BJ)": 10.1, "CCSD(T)": 10.22}, {"member": "e⁻ + SiHBrI → SiBrI⁺ + H + 2 e⁻", "ωB97M-V": 10.94, "PBE0-D3(BJ)": 10.94, "r²SCAN-D4": 10.96, "B2GP-PLYP-D3(BJ)": 10.89, "CCSD(T)": 11.0}, {"member": "e⁻ + SiHBr2I → SiBr2I⁺ + H + 2 e⁻", "ωB97M-V": 11.1, "PBE0-D3(BJ)": 10.98, "r²SCAN-D4": 11.0, "B2GP-PLYP-D3(BJ)": 10.96, "CCSD(T)": 11.12}], "agreement": {"margin": 0.05, "all methods": {"on_each_member's_sign": {"agree": 3, "disagree": 0}, "on_each_pair's_order": {"agree": 2, "disagree": 0, "too_close_to_tell": 1}}, "PBE0-D3(BJ) against ωB97M-V": {"on_each_member's_sign": {"agree": 3, "disagree": 0}, "on_each_pair's_order": {"agree": 2, "disagree": 0, "too_close_to_tell": 1}, "mean_difference": -0.0267, "mean_absolute_difference_as_percent_of_the_mean_size": 0.5, "mean_absolute_difference_in_changes_between_members_as_percent_of_their_mean_size": 17.4}, "r²SCAN-D4 against ωB97M-V": {"on_each_member's_sign": {"agree": 3, "disagree": 0}, "on_each_pair's_order": {"agree": 2, "disagree": 0, "too_close_to_tell": 1}, "mean_difference": 0.0, "mean_absolute_difference_as_percent_of_the_mean_size": 0.6, "mean_absolute_difference_in_changes_between_members_as_percent_of_their_mean_size": 19.6}, "B2GP-PLYP-D3(BJ) against ωB97M-V": {"on_each_member's_sign": {"agree": 3, "disagree": 0}, "on_each_pair's_order": {"agree": 3, "disagree": 0}, "mean_difference": -0.09, "mean_absolute_difference_as_percent_of_the_mean_size": 0.8, "mean_absolute_difference_in_changes_between_members_as_percent_of_their_mean_size": 9.8}, "CCSD(T) against ωB97M-V": {"on_each_member's_sign": {"agree": 3, "disagree": 0}, "on_each_pair's_order": {"agree": 3, "disagree": 0}, "mean_difference": 0.04, "mean_absolute_difference_as_percent_of_the_mean_size": 0.4, "mean_absolute_difference_in_changes_between_members_as_percent_of_their_mean_size": 4.3}}}, {"quantity": "the threshold at 0 K of dissociative attachment, with the electron on what remains, in eV", "methods_and_checks": ["A threshold is the least energy that an electron has to bring for the parts at rest, with no barrier or resonance calculated, and a negative one means that the step gives out energy. Single points in PySCF, in a triple-zeta basis with diffuse functions (quadruple zeta for CCSD(T)), on ωB97X-D3(BJ) structures, with a shared spin–orbit shift and, unless the value is vertical, zero-point energy. A member may never have been made. Each ion has the lowest form that any start reached. Other isomers weren't searched for, and may lie lower. Thresholds of attachment aren't checked against measurements."], "members": [{"member": "e⁻ + SiHI → SiI⁻ + H", "ωB97M-V": 1.67, "PBE0-D3(BJ)": 1.32, "r²SCAN-D4": 1.28, "B2GP-PLYP-D3(BJ)": 1.51, "CCSD(T)": 1.52}, {"member": "e⁻ + SiHBrI → SiBrI⁻ + H", "ωB97M-V": 0.41, "PBE0-D3(BJ)": 0.4, "r²SCAN-D4": 0.49, "B2GP-PLYP-D3(BJ)": 0.45, "CCSD(T)": 0.43}, {"member": "e⁻ + SiHBr2I → SiBr2I⁻ + H", "ωB97M-V": 0.42, "PBE0-D3(BJ)": 0.41, "r²SCAN-D4": 0.48, "B2GP-PLYP-D3(BJ)": 0.45, "CCSD(T)": 0.51}], "agreement": {"margin": 0.05, "all methods": {"on_each_member's_sign": {"agree": 3, "disagree": 0}, "on_each_pair's_order": {"agree": 2, "disagree": 0, "too_close_to_tell": 1}}, "PBE0-D3(BJ) against ωB97M-V": {"on_each_member's_sign": {"agree": 3, "disagree": 0}, "on_each_pair's_order": {"agree": 2, "disagree": 0, "too_close_to_tell": 1}, "mean_difference": -0.123, "mean_absolute_difference_as_percent_of_the_mean_size": 14.8, "mean_absolute_difference_in_changes_between_members_as_percent_of_their_mean_size": 27.0}, "r²SCAN-D4 against ωB97M-V": {"on_each_member's_sign": {"agree": 3, "disagree": 0}, "on_each_pair's_order": {"agree": 2, "disagree": 0, "too_close_to_tell": 1}, "mean_difference": -0.0833, "mean_absolute_difference_as_percent_of_the_mean_size": 21.2, "mean_absolute_difference_in_changes_between_members_as_percent_of_their_mean_size": 37.3}, "B2GP-PLYP-D3(BJ) against ωB97M-V": {"on_each_member's_sign": {"agree": 3, "disagree": 0}, "on_each_pair's_order": {"agree": 2, "disagree": 0, "too_close_to_tell": 1}, "mean_difference": -0.03, "mean_absolute_difference_as_percent_of_the_mean_size": 9.2, "mean_absolute_difference_in_changes_between_members_as_percent_of_their_mean_size": 15.9}, "CCSD(T) against ωB97M-V": {"on_each_member's_sign": {"agree": 3, "disagree": 0}, "on_each_pair's_order": {"agree": 2, "disagree": 0, "too_close_to_tell": 1}, "mean_difference": -0.0133, "mean_absolute_difference_as_percent_of_the_mean_size": 10.4, "mean_absolute_difference_in_changes_between_members_as_percent_of_their_mean_size": 19.0}}}]}